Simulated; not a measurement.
{"series": "Crystals of M(C13H32N3Si2)2(C6H16NSi) (C13H32N3Si2 is CC(C)N=C([N-]C(C)C)N([Si](C)(C)C)[Si](C)(C)C; C6H16NSi is CC(C)[N-][Si](C)(C)C)", "what_changes": "the metal M, or the crystal's form", "about": "These values are gathered from the members' own records, and the series may have further members that aren't given here. A pair of members is compared in the methods that have both. The methods disagree on it if two put it in opposite orders, each by more than any stated margin, and it's otherwise too close to tell if one is within that margin. Signs are counted likewise. A percentage is null where the mean size is within the margin. Agreement between methods doesn't show that they're right.", "quantities": [{"quantity": "the static energy of sublimation, in kJ/mol", "methods_and_checks": ["Plane-wave PAW DFT in VASP 6.6.1, at 520 eV, without spin–orbit coupling. rev-vdW-DF2 relaxed the crystal, with its cell and in its starting symmetry unless a mode at Γ proved clearly unstable, and the free molecule. r²SCAN-D4, r²SCAN+rVV10 and, in all but the dearest crystals, PBE0-D4 are single points on those structures. The compound is taken to stay this crystal and to evaporate whole: melting, other crystal forms, the loss of a ligand and decomposition weren't calculated, so a value doesn't show that it can be sublimed. In a check against measurements, rev-vdW-DF2 met our marks for enthalpies and temperatures, but missed our mark for changes between like compounds. They're mostly halides, carbonyls, cyclopentadienyls and β-diketonates, with no amide or alkoxide. Some vibrations, single points and gases' shapes were redone after its first scores. On 69 measured crystals the enthalpy's mean error was 13% in rev-vdW-DF2, 13% in r²SCAN-D4, 19% in r²SCAN+rVV10 and 11% in PBE0-D4, with biases of +8%, +3%, +17% and +3%. Part of that is the measurements', as two of one compound differ by 13% on average, in the 39 that have several. In rev-vdW-DF2 the change between 92 like pairs was off by 14 kJ/mol (81% of its mean size), with the right sign in 40 of the 53 changes of 10 kJ/mol or more. On 29, the kelvins at which a measured pressure is reached were off by 8%, 12%, 8% and 12%, in that order of methods, and the pressures by a mean 1.0, 1.6, 1.0 and 1.7 powers of ten. For the 16 metal-organics, hypothetical packings included, log10 of the calculated pressure over the measured one averaged +1.2, +1.9, +0.1 and +2.4, and 9 M(acac)3's entropies of sublimation were 12 to 20% too high, which r²SCAN+rVV10's high enthalpies offset. Hypothetical packings were off by 24% in 25 enthalpies and 15% in 6 temperatures, in rev-vdW-DF2. The worst temperature, ZrBr4's, was off by -44%."], "members": [{"member": "Ce(C13H32N3Si2)2(C6H16NSi) in P2_1/c, COD 7123088", "rev-vdW-DF2": 180.1, "r²SCAN-D4": 151.9, "r²SCAN+rVV10": 179.0, "PBE0-D4": 150.9}, {"member": "Gd(C13H32N3Si2)2(C6H16NSi) in P2_1/c, hypothetical, packed as its analogue in COD 7123088", "rev-vdW-DF2": 181.6, "r²SCAN-D4": 153.7, "r²SCAN+rVV10": 182.3, "PBE0-D4": 148.4}], "agreement": {"margin": 2.0, "all methods": {"on_each_member's_sign": {"agree": 2, "disagree": 0}, "on_each_pair's_order": {"agree": 0, "disagree": 1}}, "r²SCAN-D4 against rev-vdW-DF2": {"on_each_member's_sign": {"agree": 2, "disagree": 0}, "on_each_pair's_order": {"agree": 0, "disagree": 0, "too_close_to_tell": 1}, "mean_difference": -28.0, "mean_absolute_difference_as_percent_of_the_mean_size": 15.5, "mean_absolute_difference_in_changes_between_members_as_percent_of_their_mean_size": null}, "r²SCAN+rVV10 against rev-vdW-DF2": {"on_each_member's_sign": {"agree": 2, "disagree": 0}, "on_each_pair's_order": {"agree": 0, "disagree": 0, "too_close_to_tell": 1}, "mean_difference": -0.2, "mean_absolute_difference_as_percent_of_the_mean_size": 0.5, "mean_absolute_difference_in_changes_between_members_as_percent_of_their_mean_size": null}, "PBE0-D4 against rev-vdW-DF2": {"on_each_member's_sign": {"agree": 2, "disagree": 0}, "on_each_pair's_order": {"agree": 0, "disagree": 0, "too_close_to_tell": 1}, "mean_difference": -31.2, "mean_absolute_difference_as_percent_of_the_mean_size": 17.3, "mean_absolute_difference_in_changes_between_members_as_percent_of_their_mean_size": null}}}]}